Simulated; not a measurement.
{"property": "capture of carriers at a defect's level", "host": "α-Al₂O₃", "formula": "Al2O3", "space_group": "R-3c", "defect": "F on a site of O next to La on a site of Al", "symbol": "F_O–La_Al", "level": "(+1/0)", "method": "Every value is calculated by DFT, and not measured, in our plane-wave PAW DFT code. Each is under its method's name: the screened hybrid HSE06; DD-r²SCAN, which is r²SCAN with a share of 1/ε∞ = 0.322 of unscreened exact exchange; the middle-range hybrid HISS; or plain r²SCAN, whose gap is too narrow. The cell has 190 sites, on r²SCAN's lattice, with one mean-value k-point and smooth cutoffs centred on 510 eV (HSE06 and HISS) and 570 eV (DD-r²SCAN and r²SCAN). Each charge's start came from a search of many sites, shapes and spins in r²SCAN and HSE06, on an earlier build. HSE06 relaxed those starts. To find two states that a downhill path joins, one charge's structure is then given the other charge and relaxed. Each method relaxed both states at those spins, and followed each along the line through the minima, with closed shells kept unpolarised. Lower electronic states were searched for at both minima's structures, and not at the other points. The points take a looser SCF tolerance than the default, which moved a test's energy by under 0.2 meV. Where the carrier leaves its orbital on the defect, the difference of the two curves is extended as a straight line. Levels have Kumagai and Oba's correction (Phys. Rev. B 89, 195205), and count from that method's own band edges. The ions beyond the cell are added, as a second vibration that a point charge displaces, to the relaxation energies, Huang–Rhys factors, light, barriers and cross-sections. Cross-sections follow Alkauskas, Yan and Van de Walle (Phys. Rev. B 90, 075202), on each method's anharmonic curves. All take HSE06's electron–phonon coupling with the bands within 26 meV of the edge, uncorrected for the cell's charge, and a point charge's Sommerfeld factor at HSE06's harmonic mean mass. That analysis is by our own code. There is no spin–orbit coupling, dispersion term, vibrational entropy or narrowing of the gap by vibrations.", "lab_check": {"result": "This kind missed most of the marks that were set before it was compared with measurements. Only its levels passed. The figures are HSE06's, mostly for Si, Ge and GaN, and no gate oxide or silicon nitride was checked.", "levels": "Passed in HSE06 and DD-r²SCAN, and missed in the other two. 55 of 57 were found, and missed by 0.13 eV on average (10% of the gap), and by up to 0.67. DD-r²SCAN's missed by 0.13, HISS's by 0.18 and r²SCAN's by 0.28. Differences within a host missed by 0.14 eV, which is 90% of their mean size, though those over 0.2 eV had the right sign in 93% of pairs. The only three in oxides (Ga₂O₃ and ZnO) were all about 0.4 eV too shallow (34 to 71% of their depth). HSE06's gaps of GaN and AlN are 8% too narrow, and the other hybrids' 5 to 16% too wide. Oxides' gaps may be further off.", "relaxation_energies": "Missed. 20 were too large by 0.17 eV on average (53% of the measured mean), as an offset and not a factor, and the other hybrids' were larger still. In GaN about 0.07 eV of that comes from how the measured ones are defined. Changes within a host were good to 28%, and those over 0.1 eV had the right sign in 96% of pairs. Ten phonon energies were 37% too low, largely as they leave out the ions beyond the cell.", "light": "Missed. All 16 energies were too low, by 0.45 eV on average (17%; DD-r²SCAN's missed by 12% and HISS's by 11%) and by up to 1.3 in ZnO, though changes over 0.2 eV within a host all had the right sign. Ten widths in GaN were within 11% on average, but their order was unreliable.", "cross_sections": "Missed badly. 30 of 44 got a value. The 16 that release under three times their relaxation energy were off by a median factor of 10, and by up to 10⁵. The other 14 were off by a median factor of about 6,000, and by up to 10¹⁰ or more, nearly all too low, as were all 7 at attractive centres.", "barriers": "Missed. The cross-sections' own had a value for only 11, which missed by 0.02 eV on average, or as much as their size. Of the 16 classical barriers on the curves, 8 were under 0.1 eV, and the rest were 0.12 to 2.3 eV. So a high barrier or a small cross-section here doesn't show that the real capture is slow."}, "known_error": "A random sample, of 69 levels of 25 defects, was repeated in HSE06 in a cell about twice as large, at one k-point. In gaps over 2 eV the levels moved by 0.3% of the gap on average, the relaxation energies by 1.5% of their mean and the barriers by 5% of theirs. In narrower gaps those were 1.3%, 7% and 27%, the last mostly in a few cases. Cross-sections typically moved under twofold, but at worst by over 10⁵ (in Ge). By the later, fuller set of those repeats, about one in nine distances between the minima, and one in seven Huang–Rhys factors, moved by 10% or more. Searching 26 crossings in all coordinates changed their barriers by about 20% of their mean, and lowered 5 by over 0.1 eV. In a small cell, VASP's HSE06 repeated 172 sums of the two relaxation energies to 0.3% of their mean in the wider gaps, and to 0.5% in the narrower. In one more it ended in another electronic state, and was 55% higher. A barrier that rests on an extended curve is rough. Searching 61 defects again, with three times the random moves, found a lower state at 7 of their 183 stable charges (4%).", "definitions": "Q is the mass-weighted distance along the straight line from the higher charge's minimum (x = 0) to the lower's (x = 1). A charge's relaxation energy is its energy at the other's structure above its own minimum. Its phonon energy is from the cell's curvature along Q about that minimum, and its Huang–Rhys factor counts the phonons in its relaxation. A barrier on the curves is the least classical energy at which the two states meet, with the carrier at its band's edge. Tunnelling or a crossing off the line can make a real activation energy far lower, and a repulsive centre's field adds to it. Marcus's is (released − λ)²/4λ, for the mean relaxation energy λ, where the two are within twofold. A capture is inverted if it releases more than the final charge's relaxation energy. Light's energies are vertical ones, between the level and that band's edge. They're given where they lie in the gap and both charges keep the carrier on the defect, and don't show that it glows. A width is at half height, for a Gaussian. It takes one vibration along the line for all those in the cell, and so is narrower than they would give wherever soft and stiff ones both take part. A cross-section is for direct capture by many phonons alone, into one final structure, and is the coefficient over √(3kT/m), with the density-of-states mass. It leaves out capture through excited or hydrogen-like states, other vibrations, Auger capture and light, so a real one can be far larger. The carrier is taken to be in its band, though many oxides trap holes by themselves. A host's atom between the sites, with an empty site beside it, has sometimes just swung aside by about 1 Å, with its bonds whole. A small v is a vacancy.", "notes_with_values_in_HSE06_unless_they_name_another_method": ["Some of these results are doubtful; see the notes after them."], "band_gap_eV": {"HSE06": 8.11, "DD-r²SCAN": 10.15, "HISS": 9.45, "r²SCAN": 7.15}, "level_above_valence_band_eV": {"HSE06": 7.45, "DD-r²SCAN": 8.49, "HISS": 8.19, "r²SCAN": 6.61}, "distance_between_the_minima_u½Å": {"HSE06": 4.12, "DD-r²SCAN": 4.31, "HISS": 4.32, "r²SCAN": 4.04}, "longest_move_of_an_atom_Å": {"HSE06": 0.46, "DD-r²SCAN": 0.49, "HISS": 0.47, "r²SCAN": 0.45}, "part_of_each_relaxation_energy_from_ions_beyond_the_cell_eV": 0.39, "states": [{"charge": 1, "net_spin_μB": 0, "structure_in_HSE06": "One F lies on a 4-fold site of O, with 3 Al at 1.92 to 2.17 Å and 1 La at 2.56 Å. One La lies 0.59 Å from a 6-fold site of Al, with 9 O at 2.12 to 3.06 Å and 1 F at 2.56 Å. Those two atoms are 2.56 Å apart.", "relaxation_energy_eV": {"HSE06": 2.15, "DD-r²SCAN": 2.28, "HISS": 2.29, "r²SCAN": 2.08}, "phonon_energy_meV": {"HSE06": 32, "DD-r²SCAN": 32, "HISS": 32, "r²SCAN": 32}, "Huang_Rhys_factor": {"HSE06": 58.0, "DD-r²SCAN": 63.0, "HISS": 63.0, "r²SCAN": 56.0}}, {"charge": 0, "net_spin_μB": 1, "structure_in_HSE06": "One F lies 0.42 Å from a 4-fold site of O, with 2 Al at 1.73 to 1.90 Å and 1 La at 2.45 Å. One La lies 0.47 Å from a 6-fold site of Al, with 9 O at 2.14 to 3.07 Å and 1 F at 2.45 Å. Those two atoms are 2.45 Å apart.", "relaxation_is_a_rough_one_from_an_extended_curve_in": "HSE06, DD-r²SCAN, HISS and r²SCAN", "relaxation_energy_eV": {"HSE06": 2.03, "DD-r²SCAN": 2.46, "HISS": 2.5, "r²SCAN": 1.85}, "phonon_energy_meV": {"HSE06": 33, "DD-r²SCAN": 35, "HISS": 34, "r²SCAN": 33}, "Huang_Rhys_factor": {"HSE06": 53.0, "DD-r²SCAN": 63.0, "HISS": 65.0, "r²SCAN": 48.0}}], "electron_capture": {"reaction": "F_O–La_Al(+1) + e⁻ → F_O–La_Al(0)", "centre": "attractive", "energy_released_eV": {"HSE06": 0.66, "DD-r²SCAN": 1.65, "HISS": 1.26, "r²SCAN": 0.55}, "barrier_rests_on_an_extended_curve_in": "HSE06, DD-r²SCAN, HISS and r²SCAN", "barrier_on_the_curves_eV": {"DD-r²SCAN": 0.07}, "Marcus's_barrier_eV": {"HSE06": 0.24, "DD-r²SCAN": 0.05, "HISS": 0.13, "r²SCAN": 0.26}, "absorbed_light_that_frees_the_carrier_eV": {"HSE06": 2.81, "DD-r²SCAN": 3.93, "HISS": 3.55, "r²SCAN": 2.63}, "doubts_on_the_cross_section": "An attractive centre often captures much faster through its hydrogen-like states. A value over 1.1e-13 cm² passes what s-wave scattering allows at 300 K, so it only shows that the capture is very fast.", "direct_multiphonon_cross_section_at_300_K_cm²": {"HSE06": 2.1e-16, "DD-r²SCAN": 1.9e-13, "HISS": 7.3e-15, "r²SCAN": 1.6e-16}, "its_range_among_the_hybrids_in_decades": 3.0, "in_HSE06": {"coupling_eV_per_u½Å": 0.13, "coupling_taken_at": "F_O–La_Al(0)", "Sommerfeld_factor_at_300_K": 10.0, "coefficient_at_300_K_cm³_per_s": 4e-09, "cross_section_cm²": {"150 K": 3.2e-18, "450 K": 1.5e-15}, "its_activation_energy_near_300_K_eV": 0.14}}, "hole_capture": {"reaction": "F_O–La_Al(0) + h⁺ → F_O–La_Al(+1)", "centre": "neutral", "energy_released_eV": {"HSE06": 7.45, "DD-r²SCAN": 8.49, "HISS": 8.19, "r²SCAN": 6.61}, "barrier_on_the_curves_eV": {"HSE06": "over 2.5", "DD-r²SCAN": "over 2.5", "HISS": "over 2.5", "r²SCAN": "over 2.5"}, "Marcus's_barrier_eV": {"HSE06": "over 2.5", "DD-r²SCAN": "over 2.5", "HISS": "over 2.5", "r²SCAN": "over 2.5"}, "emitted_light_eV": {"HSE06": 5.3, "DD-r²SCAN": 6.22, "HISS": 5.9, "r²SCAN": 4.52}, "its_width_at_0_K_eV": {"HSE06": 0.69, "DD-r²SCAN": 0.69, "HISS": 0.69, "r²SCAN": 0.68}, "doubts_on_the_cross_section": "In HSE06 the capture releases over three times its relaxation energy, where one vibration gives far too little, and other routes usually take over. The coupling along the line is very weak, as it is where symmetry forbids it, so other vibrations, or a band just past the edge, may carry the capture.", "direct_multiphonon_cross_section_at_300_K_cm²": {"HSE06": "under 1e-24", "DD-r²SCAN": "under 1e-24", "HISS": "under 1e-24", "r²SCAN": "under 1e-24"}, "in_HSE06": {"coupling_eV_per_u½Å": 0.0023, "coupling_taken_at": "F_O–La_Al(0)", "Sommerfeld_factor_at_300_K": 1.0}}, "agreement_between_methods": {"the_level_lies": {"in the gap's upper half": "HSE06, DD-r²SCAN, HISS and r²SCAN"}, "the_lower_barrier_on_the_curves_is": {"the electron's": "HSE06, DD-r²SCAN, HISS and r²SCAN"}, "the_electron's_capture_is": {"not inverted": "HSE06, DD-r²SCAN, HISS and r²SCAN"}, "the_hole's_capture_is": {"inverted": "HSE06, DD-r²SCAN, HISS and r²SCAN"}, "range_of_λ_among_the_hybrids_as_percent_of_its_mean": 13}, "atoms_in_HSE06": {"orbital_that_takes_the_carrier": "By Löwdin's projections at x = 0.5 and one k-point, which can make like atoms differ, it has 32% on La1 (mostly d) and 25% on Al2 (mostly p), and 7% on the half of the atoms that is furthest from the defect.", "bonds_and_near_distances_that_change_most_Å_from_+1_to_0": ["Al2–F1 2.004 → 2.491", "O5–La1 2.806 → 3.075", "Al3–F1 2.165 → 1.898", "La1–Al2 3.15 → 2.89", "O6–La1 3.081 → 3.280", "O4–La1 2.795 → 2.992", "Al1–F1 1.922 → 1.732"], "columns": "atom | place at x = 0, in Å from the defect's middle | move to x = 1, in Å | moments at x = 0 and 1, in μB | Bader charges likewise", "nearest_atoms": ["F1 | -0.40 -0.72 0.98 | -0.23 0.34 0.22 | 0.00 0.09 | -0.93 -0.95", "La1 | 0.40 0.72 -0.98 | 0.01 -0.19 0.15 | 0.00 0.27 | 2.11 1.94", "Al1 | -2.11 -0.68 1.86 | -0.08 0.03 0.04 | 0.00 0.01 | 2.59 2.60", "Al2 | 0.45 -2.26 0.02 | 0.08 0.03 -0.02 | 0.00 0.30 | 2.59 2.16", "O1 | 1.52 2.50 -1.25 | -0.03 -0.10 0.01 | 0.00 0.01 | -1.62 -1.65", "O2 | -1.72 0.80 -1.23 | 0.01 0.02 -0.01 | 0.00 0.01 | -1.63 -1.64", "O3 | 1.33 -1.19 -1.26 | 0.10 -0.05 -0.19 | 0.00 0.07 | -1.63 -1.67", "Al3 | 0.42 0.80 2.28 | -0.08 0.01 0.03 | 0.00 0.01 | 2.59 2.59", "O4 | 1.98 0.61 -3.28 | 0.04 -0.01 -0.06 | 0.00 0.00 | -1.71 -1.72", "O5 | -0.34 2.15 -3.28 | 0.00 0.02 -0.04 | 0.00 0.00 | -1.71 -1.72", "O6 | -1.26 3.31 -1.21 | -0.01 0.01 -0.01 | 0.00 0.00 | -1.72 -1.72"]}, "curves_in_HSE06": {"columns": "x | Q in u½Å | the cell's energy in eV above its own minimum, of F_O–La_Al(+1) | of F_O–La_Al(0). Brackets mark a point that the curve leaves out, as one charge's electrons are changing their state there or before it, and a dash one that wasn't obtained.", "points": ["-0.94 | -3.87 | 2.664 | (3.369)", "-0.73 | -3.02 | 1.448 | (2.177)", "-0.51 | -2.11 | 0.636 | (1.384)", "-0.27 | -1.12 | 0.166 | (0.923)", "0.00 | 0.00 | 0.000 | (0.741)", "0.25 | 1.03 | 0.121 | (0.725)", "0.50 | 2.06 | 0.463 | 0.468", "0.75 | 3.09 | 1.008 | 0.134", "1.00 | 4.12 | 1.752 | 0.000", "1.26 | 5.19 | 2.745 | 0.161", "1.50 | 6.18 | 3.856 | 0.606", "1.76 | 7.24 | 5.257 | 1.402", "2.03 | 8.35 | 6.984 | 2.598"]}, "host_crystal": {"primitive_cell_Å": ["-4.7596 0.0000 0.0000", "2.3798 -4.1219 0.0000", "-2.3798 1.3740 4.3321"], "supercell_matrix": [[-2, -3, -1], [0, 2, -1], [3, 0, -1]], "nearest_image_Å": 12.7, "means_over_directions_in_r²SCAN": {"optical_permittivity": 3.1, "static_permittivity": 10.1, "mean_longitudinal_optical_phonon_meV": 108}, "masses_of_one_band_and_valley_in_HSE06": {"electron": {"density_of_states": 0.38, "harmonic_mean": 0.38}, "hole": {"density_of_states": 2.1, "harmonic_mean": 0.9}}}, "notes_on_the_results": {"notes_with_values_in_HSE06_unless_they_name_another_method": ["This F_O–La_Al(0) lies 0.12 eV above the lowest that was found at that charge, and so is metastable. The level between the two charges' lowest states is at 7.33 eV from the valence band's edge.", "F_O–La_Al(0) is never the lowest charge (a negative U), by at least 0.37 eV: +1 and -1 are equal at 6.96 eV from the valence band's edge.", "In HISS the carrier changes its orbital on the defect between the minima. The curves keep to one orbital, so barriers beyond that change are less sure."]}, "run_times": ["HSE06 relaxation and search for lower electronic states in our DFT code, 4 runs (190 atoms): 18 to 32 s each on one H100.", "HSE06 in our DFT code: both charges' relaxations, the points of both curves, and the searches for lower electronic states (190 atoms): 140 s on one H100.", "HSE06 relaxation of the perfect supercell, and band edges in the primitive cell, in our DFT code (190 atoms): 22 s on one H200.", "HSE06 electron–phonon couplings with the band edges in our DFT code (190 atoms): 75 s on one H100.", "DD-r²SCAN in our DFT code: both charges' relaxations, the points of both curves, and the searches for lower electronic states (190 atoms): 214 s on one H100.", "DD-r²SCAN relaxation of the perfect supercell, and band edges in the primitive cell, in our DFT code (190 atoms): 15 s on one H100.", "HISS in our DFT code: both charges' relaxations, the points of both curves, and the searches for lower electronic states (190 atoms): 244 s on one H100.", "HISS relaxation of the perfect supercell, and band edges in the primitive cell, in our DFT code (190 atoms): 28 s on one H200.", "r²SCAN in our DFT code: both charges' relaxations, the points of both curves, and the searches for lower electronic states (190 atoms): 1,215 s on 32 vCPUs (Intel Xeon Platinum 8259CL).", "r²SCAN relaxation of the perfect supercell, and band edges in the primitive cell, in our DFT code (190 atoms): 20 s on 32 vCPUs (Intel Xeon)."]}